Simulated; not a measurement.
{"formula": "YScO2Te", "space_group": "P2_1/m", "property": "refractive index and optical absorption", "method": {"name": "r²SCAN by independent particles, moved to HSE06's gap, without excitons, local fields, phonons or spin–orbit coupling", "program": "dft", "known_error": "In our tests on 54 crystals with direct gaps over 1.2 eV, it missed the refractive index measured below the gap by 3% on average, while Abbe numbers were about a quarter too high, and absorption near the edge was often only half the measured."}, "notes": ["If p, d or f levels of Te form a band edge, spin–orbit coupling mixes them, which can brighten a weak or forbidden transition, though not one that parity forbids, and can shrink the spread between polarisations.", "The onsets share the error of HSE06's gap. In our tests on 150 semiconductors to which it gave 1 to 4 eV, HSE06 missed the measured gap by 0.3 eV on average, and was up to about 1 eV too narrow in ionic ones.", "The remaining notes are on the crystal's structure and ground state.", "The gap in r²SCAN is typically 20 to 30% too narrow, by our tests."], "caution": "Some of these results are doubtful; see the notes after them.", "values": {"refractive_index_at_long_wavelengths": 2.45, "electronic_permittivity": 6.01, "refractive_index_at_589_nm": 2.61, "refractive_index_at_589_nm_by_polarisation": {"perpendicular to the bc plane": 2.52, "along b": 2.57, "along c": 2.73}, "birefringence_at_long_wavelengths": 0.155, "birefringence_at_589_nm": 0.21, "abbe_number": null, "onset_of_direct_absorption_at_1_per_μm_eV": 3.12, "onset_above_band_gap_eV": 1.07, "onset_of_direct_absorption_at_10_per_μm_eV": 3.7, "direct_absorption_at_589_nm_per_μm": 0, "efficiency_of_an_ideal_solar_cell_0.5_μm_thick_by_direct_absorption_percent": 2.2}, "structure": {"cell": {"a": 6.634, "b": 3.987, "c": 7.454, "beta": 108.28}, "sites": [["Y", "2e", 0.177, 0.25, 0.4276], ["Sc", "2e", 0.1423, 0.25, 0.9147], ["O", "2e", 0.982, 0.25, 0.6309], ["O", "2e", 0.9812, 0.25, 0.1092], ["Te", "2e", 0.5409, 0.25, 0.2455]], "relaxed_in": "r²SCAN", "starting_structure": "a calculated one from the Alexandria database"}, "ground_state": {"method": "r²SCAN", "program": "dft", "energy_above_hull_meV_per_atom": 4, "magnetic_order": "none"}, "notes_on_the_results": {"notes": ["Every transition is moved up by 0.54 eV, which makes the least direct gap 2.93 eV, as in HSE06. The band gap in HSE06 is 2.04 eV, and without phonons nothing is absorbed between the two.", "The transition across r²SCAN's least direct gap, at Γ, is weak: its Kane energy 2|p|²/m is 0.07 eV, as a mean over polarisations. The first transition at that point whose mean Kane energy is 1 eV or more lies 0.87 eV higher.", "Some polarisation reaches 1 per μm at 3.06 eV, and at 3.42 eV all of them do, a spread of 0.36 eV. The first polarisation lies along b and the last at 25° from c, 90° apart.", "Up to 10 eV, the mean ε₂, smoothed, has peaks of 8.5 at 4.0 eV, 7.3 at 6.3 eV and 5.7 at 8.8 eV.", "The mean index rises by 0.1409 from 656 to 486 nm, for an Abbe number of 11.4, which doesn't count, since with phonons the crystal would absorb some of that light across its indirect gap.", "Sunlight (AM1.5G) offers 13.7 mA/cm² above the band gap of 2.04 eV, of which a film 500 nm thick on a mirror, with no reflection at its front, absorbs 1.4 by direct transitions. With only the radiative loss of a perfect absorber with that gap, a film's efficiency would be 2.2%. With so indirect a gap a real film also absorbs with a phonon's help, as silicon does, and could be far more efficient.", "Spin–orbit coupling, which is left out, narrows the least direct gap by 0.10 eV, and may move the onsets by as much."]}, "run_times": {"this_property": ["HSE06 single point with band energies (10 atoms, 50 k-points, bands at 6 k-points): 22 s on 16 vCPUs (AMD EPYC).", "r²SCAN single point with independent-particle optics, 2 runs (10 atoms, 96 k-points): 15 s (1 k-point for the optics, 37 empty bands) and 8.8 min (58 empty bands) on 4 vCPUs (AMD EPYC).", "Together these used 42 vCPU-minutes."]}}